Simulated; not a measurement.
{"formula": "Na4Ag2AsP", "space_group": "Amm2", "property": "phonon spectrum", "method": {"name": "harmonic phonons by finite displacements in r²SCAN", "program": "The DFT code for the forces and phonopy 4.13 for the interpolation, with our own scripts for the force constants and sums", "known_error": "In our tests of r²SCAN on insulators without moments, the highest optical frequency at Γ, without any longitudinal shift, was typically 1.3% from the measured one (91 crystals) and the entropy at 298 K 1.2% (62), with nine in ten within about 6 and 4%, but one soft polar mode was 30% too low."}, "notes": ["The force constants are from frozen waves at 6 distinct wavevectors, on a superlattice that is at least 11 Å across.", "The LO–TO splitting is from Born charges and ε∞ found by perturbation theory with r²SCAN.", "The optical frequencies at Γ are without the shift of the longitudinal modes.", "The sums over the modes are given whether or not the crystal survives to each temperature, and leave out anharmonicity and thermal expansion.", "An instability between the calculated wavevectors could be missed, as could a weak one to a uniform strain.", "The Debye temperature is that of a Debye spectrum with the same mean frequency, and can lie far from the usual one, which rests on the sound waves.", "The dispersion's lines are in the reciprocal axes of the conventional cell, and run from Γ up to the wave that doubles the primitive cell. A point with * is interpolated, which is least sure for the lowest branches, and can make a real mode imaginary. At ζ = 0 the longitudinal modes have their shift for that direction.", "Wavevectors q are in the reciprocal axes of the conventional cell."], "structure": {"cell": {"a": 5.578, "b": 8.704, "c": 7.273}, "sites": [["Na", "4d", 0, 0.1753, 0], ["Na", "4e", 0.5, 0.1766, 0.2859], ["Ag", "4c", 0.2507, 0, 0.6519], ["As", "2a", 0, 0, 0.3606], ["P", "2b", 0.5, 0, 0.9274]], "relaxed_in": "r²SCAN", "starting_structure": "a calculated one from the Open Quantum Materials Database"}, "values": {"has_imaginary_modes": false, "highest_frequency_cm-1": 329, "optical_frequencies_at_gamma_cm-1": [66, 71, 83, 86, 108, 108, 120, 121, 124, 137, 145, 149, 156, 164, 172, 184, 190, 193, 229, 229, 311], "highest_longitudinal_frequency_at_gamma_cm-1": 329, "frequencies_at_zone_boundary_cm-1": {"q = (1/2, 0, 0)": [43, 44, 61, 65, 74, 84, 102, 109, 111, 115, 116, 131, 135, 141, 143, 150, 175, 181, 187, 190, 191, 213, 260, 313], "q = (0, 0, 1)": [44, 50, 57, 64, 68, 74, 77, 101, 118, 120, 125, 142, 146, 150, 156, 158, 159, 160, 176, 193, 223, 224, 232, 311], "q = (0, 1/2, 1/2)": [47, 56, 64, 70, 74, 83, 88, 92, 110, 120, 135, 139, 141, 144, 148, 148, 158, 162, 175, 202, 210, 225, 233, 323], "q = (1/2, 1/2, 1/2)": [56, 57, 61, 62, 87, 96, 96, 100, 109, 113, 119, 122, 132, 139, 149, 150, 168, 178, 181, 201, 204, 217, 242, 309], "q = (1/2, 0, 1)": [64, 64, 69, 70, 94, 94, 94, 108, 113, 113, 115, 120, 126, 138, 158, 162, 168, 170, 176, 196, 201, 204, 250, 315]}, "dispersion_cm-1": {"(ζ, 0, 0)": {"ζ = 0": [0, 0, 0, 66, 71, 86, 106, 108, 108, 120, 121, 124, 137, 145, 149, 158, 164, 172, 184, 190, 193, 229, 252, 311], "ζ = 1/8*": [11, 20, 31, 64, 72, 86, 99, 108, 109, 119, 119, 130, 136, 146, 147, 161, 162, 174, 185, 190, 193, 226, 254, 311], "ζ = 1/4*": [22, 38, 60, 60, 73, 85, 87, 107, 114, 115, 119, 133, 137, 142, 148, 155, 167, 177, 186, 190, 192, 221, 257, 312], "ζ = 3/8*": [33, 53, 53, 69, 78, 85, 88, 103, 115, 116, 124, 127, 136, 141, 147, 150, 173, 180, 187, 190, 191, 215, 259, 313], "ζ = 1/2": [43, 44, 61, 65, 74, 84, 102, 109, 111, 115, 116, 131, 135, 141, 143, 150, 175, 181, 187, 190, 191, 213, 260, 313]}, "(0, ζ, 0)": {"ζ = 0": [0, 0, 0, 66, 71, 83, 86, 108, 109, 120, 121, 125, 137, 149, 151, 156, 164, 174, 184, 193, 227, 229, 229, 311], "ζ = 1/4*": [12, 19, 39, 66, 71, 81, 91, 110, 110, 116, 122, 128, 136, 148, 154, 156, 163, 164, 185, 194, 225, 229, 230, 310], "ζ = 1/2*": [25, 35, 61, 65, 69, 76, 94, 106, 114, 123, 126, 131, 136, 149, 154, 156, 160, 162, 171, 199, 223, 229, 230, 310], "ζ = 3/4*": [37, 46, 62, 65, 67, 74, 84, 103, 118, 122, 125, 136, 148, 150, 154, 156, 160, 160, 168, 198, 222, 226, 231, 310], "ζ = 1": [44, 50, 57, 64, 68, 74, 77, 101, 118, 120, 125, 142, 146, 150, 156, 158, 159, 160, 176, 193, 223, 224, 232, 311]}, "(0, 0, ζ)": {"ζ = 0": [0, 0, 0, 66, 71, 83, 86, 108, 108, 121, 124, 129, 138, 145, 156, 164, 167, 172, 185, 190, 193, 229, 231, 329], "ζ = 1/4*": [11, 31, 45, 65, 73, 84, 86, 94, 112, 124, 127, 133, 138, 141, 152, 163, 163, 170, 186, 190, 199, 230, 231, 329], "ζ = 1/2*": [33, 48, 64, 69, 76, 77, 82, 92, 109, 128, 130, 132, 141, 145, 147, 158, 162, 166, 186, 188, 208, 228, 233, 325], "ζ = 3/4*": [48, 56, 60, 61, 65, 76, 82, 103, 106, 121, 136, 138, 141, 146, 156, 156, 161, 161, 181, 190, 218, 224, 233, 316], "ζ = 1": [44, 50, 57, 64, 68, 74, 77, 101, 118, 120, 125, 142, 146, 150, 156, 158, 159, 160, 176, 193, 223, 224, 232, 311]}}, "density_of_states": {"bin_width_cm-1": 20, "percent_of_modes": [0, 1, 7, 13, 10, 10, 13, 13, 10, 7, 6, 4, 3, 0, 0, 4, 1]}, "mean_frequency_cm-1": 139, "mean_frequency_by_element_cm-1": {"Na": 139, "Ag": 103, "As": 135, "P": 215}, "debye_temperature_of_the_mean_frequency_K": 267, "widest_gap_cm-1": 49, "branch_groups": [{"branches": 23, "range_cm-1": [0, 260], "kinetic_energy_percent": {"Na": 52, "Ag": 25, "As": 13}}, {"branches": 1, "range_cm-1": [309, 329], "kinetic_energy_percent": {"P": 81, "Ag": 17}}], "zero_point_energy_meV_per_atom": 25.9, "vibrational_free_energy_meV_per_atom": {"50 K": 25, "100 K": 20, "200 K": -3, "298 K": -38, "600 K": -187, "1000 K": -445}, "vibrational_entropy_J_per_K_mol_atoms": {"50 K": 5.1, "100 K": 14.7, "200 K": 29.0, "298 K": 38.3, "600 K": 55.4, "1000 K": 68.0}, "isochoric_heat_capacity_J_per_K_mol_atoms": {"50 K": 9.6, "100 K": 17.9, "200 K": 22.7, "298 K": 23.9, "600 K": 24.7, "1000 K": 24.8}, "isochoric_specific_heat_at_298_K_J_per_g_K": 0.462, "mean_on_site_force_constant_N_per_m": {"Na": 28, "Ag": 94, "As": 96, "P": 96}, "rms_displacement_along_one_axis_at_298_K_Å": {"Na": 0.159, "Ag": 0.124, "As": 0.115, "P": 0.118}, "rms_displacement_along_one_axis_at_0_K_Å": {"Na": 0.077, "Ag": 0.046, "As": 0.046, "P": 0.057}, "rms_displacement_by_axis_at_298_K_Å": {"Na": {"a": 0.177, "b": 0.145, "c": 0.153}, "Ag": {"a": 0.1, "b": 0.149, "c": 0.119}, "As": {"a": 0.117, "b": 0.127, "c": 0.098}, "P": {"a": 0.119, "b": 0.133, "c": 0.099}}}, "ground_state": {"method": "r²SCAN", "program": "dft", "energy_above_hull_meV_per_atom": 1, "magnetic_order": "none"}, "notes_on_the_results": {"notes": ["The zone's boundary is listed only where a wave doubles the cell. The softest mode there has 62% of its kinetic energy on Ag, 23% on As and 15% on Na, and moves the atoms mostly along b.", "The remaining notes are on the crystal's structure and ground state.", "At its size, the gap in r²SCAN is typically 20 to 40% too narrow, by our tests, and can be under half the real one."]}, "run_times": {"this_property": ["r²SCAN single point, 17 runs (8 atoms, 192 k-points): 26 s to 1.8 min each on 4 vCPUs (Intel Xeon), summing to 15 min.", "r²SCAN single point, 49 runs (16 atoms, 96 k-points): 12 to 40 s each on 16 vCPUs, summing to 19 min.", "r²SCAN DFPT permittivity and Born charges with their ground state (8 atoms, 144 k-points, 480-point k-mesh for the density and further k-points of its own for the field's response): 48 s on 16 vCPUs (Intel Xeon).", "phonopy, phonon spectrum and thermal properties from given force constants (8 atoms): 2 s on 4 vCPUs (Intel Xeon).", "phonopy, phonon density of states from given force constants (8 atoms): 1 s on 4 vCPUs (Intel Xeon).", "phonopy, phonon dispersion from given force constants (8 atoms): 1 s on 4 vCPUs (Intel Xeon).", "Together these used 6.3 vCPU-hours."]}}